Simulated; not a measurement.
{"formula": "HfZr3Bi2As2", "space_group": "P3m1", "property": "electric field gradients and quadrupole couplings", "method": {"name": "r²SCAN", "program": "dft", "known_error": "In our tests on 74 crystals, 83 quadrupole couplings of various elements lay typically 10% from the measured ones, and within 25% four times in five, though small ones can be far off."}, "notes": ["The gradients are for atoms at rest. Vzz is the tensor's principal value of largest size. A coupling is the size of eQVzz/h, for the isotope's tabulated quadrupole moment Q (Stone, IAEA, INDC(NDS)-0833, 2021, and for Bi arXiv:2503.19488). A site's number counts its element's sites in the structure's order. The gradients are calculated with harder PAW data than usual, which can change the gradients at elements other than Bi by about a tenth.", "Spin–orbit coupling is left out, which can move the gradients at and beside Hf and Bi. In our tests it moved some heavy elements' by next to nothing, and Bi's in Bi₂Se₃ by over half."], "structure": {"cell": {"a": 3.958, "c": 13.533}, "sites": [["Hf", "1a", 0, 0, 0], ["Zr", "1a", 0, 0, 0.2918], ["Zr", "1b", "1/3", "2/3", 0.4997], ["Zr", "1b", "1/3", "2/3", 0.7943], ["Bi", "1a", 0, 0, 0.6472], ["Bi", "1b", "1/3", "2/3", 0.1444], ["As", "1c", "2/3", "1/3", 0.3958], ["As", "1c", "2/3", "1/3", 0.8995]], "relaxed_in": "r²SCAN", "starting_structure": "a calculated one from the Open Quantum Materials Database"}, "values": {"sites": {"Hf": {"Vzz_1e21_V_per_m2": -5.25, "asymmetry": 0.0, "isotope": "177Hf", "quadrupole_coupling_size_MHz": 428, "highest_NQR_line_MHz": 91.7}, "Zr1": {"Vzz_1e21_V_per_m2": -1.67, "asymmetry": 0.0, "isotope": "91Zr", "quadrupole_coupling_size_MHz": 7.09, "highest_NQR_line_MHz": 2.13}, "Zr2": {"Vzz_1e21_V_per_m2": -1.82, "asymmetry": 0.0, "isotope": "91Zr", "quadrupole_coupling_size_MHz": 7.74, "highest_NQR_line_MHz": 2.32}, "Zr3": {"Vzz_1e21_V_per_m2": -1.99, "asymmetry": 0.0, "isotope": "91Zr", "quadrupole_coupling_size_MHz": 8.47, "highest_NQR_line_MHz": 2.54}, "Bi1": {"Vzz_1e21_V_per_m2": -12.2, "asymmetry": 0.0, "Vzz_axis": "along c", "isotope": "209Bi", "quadrupole_coupling_size_MHz": 125, "highest_NQR_line_MHz": 20.8}, "Bi2": {"Vzz_1e21_V_per_m2": -10.6, "asymmetry": 0.0, "Vzz_axis": "along c", "isotope": "209Bi", "quadrupole_coupling_size_MHz": 109, "highest_NQR_line_MHz": 18.1}, "As1": {"Vzz_1e21_V_per_m2": 1.24, "asymmetry": 0.0, "isotope": "75As", "quadrupole_coupling_size_MHz": 9.34, "highest_NQR_line_MHz": 4.67}, "As2": {"Vzz_1e21_V_per_m2": 0.73, "asymmetry": 0.0, "isotope": "75As", "quadrupole_coupling_size_MHz": 5.47, "highest_NQR_line_MHz": 2.73}}}, "ground_state": {"method": "r²SCAN", "program": "dft", "energy_above_hull_meV_per_atom": 0, "magnetic_order": "none"}, "notes_on_the_results": {"notes": ["By Löwdin's projections, Bi1's p orbital along the axis of Vzz holds 1.28 electrons, and the two across it 1.21 each on average; Bi2's p orbital along the axis of Vzz holds 1.28 electrons, and the two across it 1.21 each on average. These counts move charge from anions to cations, so they compare only between sites with like neighbours, and to about 0.03 electron. In our tests an imbalance of under 0.2 electron followed the gradient poorly.", "At Hf, Zr1, Zr2, Zr3, As1 and As2, a coarser mesh of k-points may change the gradient by up to a quarter, or by 0.04 × 10²¹ V/m² where it is small."]}, "run_times": {"this_property": ["r²SCAN single point with electric field gradients, 2 runs (8 atoms, 800 eV cutoff): 40 s (1,280 k-points) and 84 s (2,178 k-points) on 16 vCPUs (AMD EPYC).", "r²SCAN single point (8 atoms, 676 k-points): 50 s on 4 vCPUs (AMD EPYC).", "Together these used 36 vCPU-minutes."]}}